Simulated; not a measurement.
{"step": "H in the N vacancy → the vacancy + H on a nearby anion, in a cell of charge +2, on a path that also includes another move of the atoms", "site": "a vacancy of N", "place": "3.3 Å into the Al₀.₂₅Ga₀.₇₅N from interface 2, the N face, (000-1), of Al₀.₂₅Ga₀.₇₅N under Si₃N₄", "stack": "Si₃N₄ on the polar faces of Al₀.₂₅Ga₀.₇₅N", "model": "The clean cell has 292 atoms and is 11.5 × 11.5 Å in the plane. It repeats 12 Å of Al₀.₂₅Ga₀.₇₅N and 11 Å of amorphous Si₃N₄, with no vacuum. In the plane the Al₀.₂₅Ga₀.₇₅N has r²SCAN's lattice constant of GaN (a = 3.184 Å). About a quarter of each plane's cations are Al, at random, but its band edges are an ordered alloy's. The film is one small network of about 3.0 g/cm³, which stands in for the glass. 10% of its atoms are H, which its band edges and permittivity leave out. Interface 1 has ten Ga–N and three Al–N bonds to the film. Interface 2 has seven N–Si bonds to the film, with three threefold N atoms left unbonded to it. Both faces' bonding was chosen by counting electrons, to fill every bond and to offset the crystal's polarisation. In r²SCAN the highest filled level, which lies mostly on N in the film, is 0.5 eV over the channel's valence edge. The cell has one twofold N atom, five fourfold N atoms and one fivefold Si atom. The cell has the bonds of a model of Si₃N₄ on the polar faces of GaN. That is one of 48 networks that were annealed by switching bonds under a model of springs, with 21 H atoms on chosen sorts of site. The learned potential PET-MAD relaxed the lowest, and r²SCAN chose among eight for a low energy, a clean gap, a small field in the channel and a usual density. The cell was aged until 47 anneals and pushes with PET-MAD proposed nothing that r²SCAN put 0.01 eV lower. r²SCAN then relaxed its atoms and its period. A real interface has many local structures, and this is only one.", "method": "Plane-wave PAW DFT in our DFT code, with waves that fade out about a cutoff of 510 eV and end at 561, the one k-point (¼, ¼, ¼) and 0.01 eV of Gaussian smearing. A model of springs sketched routes for this step, with its possible partners and the sides from which they meet. A learned potential followed those, and proposed 4 routes. The meta-GGA r²SCAN took a single point at each one's top, and relaxed the ends of the lowest 3, with all atoms free in a fixed lattice. It ran a climbing-image nudged elastic band of five inner images on 2 of them, and the one with about the lowest top is given, with a preference for the named bonds and for low ends. The screened hybrid HSE06 then relaxed that route's ends and band again. The values in the double range-separated hybrid HISS are single points on HSE06's structures. A charge's periodic images are removed by this study's own solution of Komsa and Pasquarello's model for layered dielectrics. A band edge is the bulk's in the same functional, lined up by the potential in its layer. Every functional's start, top and end were solved with a search for lower electronic states. This is one step at one site of one model, and another mechanism can be lower. The energies have no vibrations, tunnelling or temperature.", "known_errors": "Against 10 measured activation energies of H₂'s reaction with dangling bonds and of the H's loss, with zero-point terms, HSE06 was 0.35 eV off on average (16% of their size). That missed our marks, but beat predicting no change between like cases. The others' mean misses were: HISS 0.36 eV (17%), r²SCAN 0.39 eV (18%). At the Si and Ge of a channel, its barriers counted from H₂ in the gas were on average 0.33 eV too low (21%), and its energies to free an H atom 0.48 eV too high (18%). Some of the measured barriers count from H₂ dissolved in the oxide, which could move that first error by 0.1 eV (6%) either way. Those are all in Si, SiGe, SiC or SiO₂, and no other material's, passivant's or step's energy was checked. In 162 cases drawn at random, a wider search from another seed found a top over 0.1 eV lower in r²SCAN for 11, by up to 1.05 eV (65% of its barrier). In 124 cases, VASP's r²SCAN barrier on the same structures differed by 0.01 eV on average (0.9%).", "notes": ["In HSE06 and r²SCAN the top still has the end's bonds unstretched. They change between other images, where a top of their own wasn't climbed, and could be higher.", "In HSE06 the path passes a well of at least 0.45 eV, so it is more than one step, and only one of its tops was climbed.", "In r²SCAN the path passes a well of at least 0.58 eV, so it is more than one step, and only one of its tops was climbed."], "conventions": "The reaction energy is the end's less the start's. Each is this route's own local minimum, with the reactants or the products side by side, and their lowest form can lie well under it. Atoms keep their numbers in the clean stack, but for added ones and the site's own H, which follow those, and z runs across the layers. Each near atom is given in one periodic image, so a bond may cross the cell's edge. An IAO charge is an atom's charge in our DFT code's intrinsic atomic orbitals. This thin cell's gap is wider than the bulk's, so it can hold a carrier on atoms that it would leave in a thick layer.", "bonds_in_HSE06": {"broken": ["Al16–N274", "Ga47–H293", "Ga54–H293"], "formed": ["N1–H293"]}, "reaction_energy_eV": {"HSE06": -0.58, "HISS": -0.45, "r²SCAN": -0.52}, "paths": {"HSE06": {"distance_along_it_angstrom": [0.0, 1.07, 2.34, 3.42, 4.65, 5.69, 6.75], "uncorrected_energy_eV": [0.0, 0.83, 0.38, 0.69, 1.85, 0.25, -0.6], "lengths_angstrom": {"N1–H293": [3.12, 2.23, 1.03, 1.03, 1.03, 1.02, 1.03], "Al16–N274": [2.29, 2.18, 2.03, 2.81, 3.1, 3.31, 3.22], "Al16–H293": [3.05, 2.51, 2.07, 2.0, 1.81, 2.05, 2.3], "Ga47–H293": [1.86, 2.64, 3.34, 3.61, 4.41, 4.94, 5.18], "Ga54–H293": [1.89, 2.35, 3.14, 3.22, 3.48, 4.35, 5.07]}}, "r²SCAN": {"distance_along_it_angstrom": [0.0, 1.17, 2.29, 3.35, 4.61, 5.67, 6.71], "uncorrected_energy_eV": [0.0, 1.02, 0.43, 0.74, 1.9, 0.27, -0.54], "lengths_angstrom": {"N1–H293": [3.14, 2.1, 1.04, 1.04, 1.03, 1.03, 1.03], "Al16–N274": [2.27, 2.16, 2.01, 2.76, 3.1, 3.31, 3.23], "Al16–H293": [3.07, 2.43, 2.08, 2.0, 1.8, 2.07, 2.31], "Ga47–H293": [1.85, 2.69, 3.32, 3.59, 4.41, 4.96, 5.17], "Ga54–H293": [1.88, 2.44, 3.11, 3.2, 3.48, 4.38, 5.06]}}}, "hydrogen's_vibrations_in_r²SCAN": {"moving_atoms_with_all_others_held": ["H293"], "harmonic_modes_per_cm": {"start": [701, 883, 1025], "top": ["897i", 1652, 3073], "end": [854, 992, 3225]}, "zero_point_energy_to_add_eV": {"barrier": {"H": 0.131, "D": 0.093}, "reverse_barrier": {"H": -0.021, "D": -0.015}, "reaction_energy": {"H": 0.153, "D": 0.108}}}, "electrons_in_HSE06": {"gap of Al₀.₂₅Ga₀.₇₅N, eV": 3.72, "start": {"iao_charges": {"H293": -0.16, "Al16": 1.07, "Ga54": 0.78, "Ga47": 0.81, "Ga46": 0.89, "N1": -1.07}, "localised orbitals over the valence edge of Al₀.₂₅Ga₀.₇₅N": [{"eV": 3.56, "spin": "both", "filling": 0.0, "largest_shares": {"H293": 0.15, "Ga47": 0.11, "Ga46": 0.09, "Ga54": 0.06}}]}, "top": {"iao_charges": {"H293": 0.27, "Al16": 0.99, "Ga54": 0.6, "Ga47": 0.66, "Ga46": 0.76, "N1": -0.98}, "localised orbitals over the valence edge of Al₀.₂₅Ga₀.₇₅N": [{"eV": -0.35, "spin": "both", "filling": 1.0, "largest_shares": {"Ga54": 0.07, "Ga47": 0.07, "N7": 0.05, "Ga46": 0.05}}, {"eV": 3.22, "spin": "both", "filling": 0.0, "largest_shares": {"Ga46": 0.28, "Al16": 0.11, "Ga54": 0.07, "N61": 0.06}}]}, "end": {"iao_charges": {"H293": 0.31, "Al16": 0.92, "Ga54": 0.62, "Ga47": 0.72, "Ga46": 0.73, "N1": -0.94}, "localised orbitals over the valence edge of Al₀.₂₅Ga₀.₇₅N": [{"eV": 3.24, "spin": "both", "filling": 0.0, "largest_shares": {"Al16": 0.14, "Ga46": 0.14, "Ga54": 0.1, "Ga47": 0.1}}]}}, "ends_in_HSE06": {"start": [{"atom": "H293", "bonds_angstrom": {"Ga47": 1.863, "Ga54": 1.886}, "bond_angles_degrees": [123.5]}, {"atom": "Al16", "bonds_angstrom": {"N1": 1.748, "N9": 1.909, "N2": 1.914, "N274": 2.294}, "bond_angles_degrees": [75.1, 103.0, 108.8, 115.8, 117.1, 128.4]}, {"atom": "Ga54", "bonds_angstrom": {"H293": 1.886, "N69": 1.906, "N40": 1.911, "N45": 1.918}, "bond_angles_degrees": [100.0, 103.8, 110.4, 111.6, 114.1, 116.1]}, {"atom": "Ga47", "bonds_angstrom": {"H293": 1.863, "N33": 1.898, "N62": 1.905, "N43": 1.937}, "bond_angles_degrees": [100.5, 106.4, 111.6, 111.8, 112.3, 113.5]}, {"atom": "Ga46", "bonds_angstrom": {"N32": 1.891, "N37": 1.902, "N61": 1.909}, "bond_angles_degrees": [110.8, 113.1, 119.4]}, {"atom": "N1", "bonds_angstrom": {"Al16": 1.748, "Al22": 1.8, "Ga17": 1.864}, "bond_angles_degrees": [114.6, 116.9, 127.9]}], "end": [{"atom": "H293", "bonds_angstrom": {"N1": 1.025}}, {"atom": "Al16", "bonds_angstrom": {"N2": 1.891, "N9": 1.893, "N1": 1.897}, "bond_angles_degrees": [107.1, 110.0, 115.4]}, {"atom": "Ga54", "bonds_angstrom": {"N69": 1.936, "N40": 1.941, "N45": 1.95}, "bond_angles_degrees": [108.4, 110.7, 111.1]}, {"atom": "Ga47", "bonds_angstrom": {"N33": 1.906, "N62": 1.912, "N43": 1.945}, "bond_angles_degrees": [110.4, 111.5, 111.9]}, {"atom": "Ga46", "bonds_angstrom": {"N61": 1.899, "N32": 1.921, "N37": 1.938}, "bond_angles_degrees": [110.3, 110.5, 113.6]}, {"atom": "N1", "bonds_angstrom": {"H293": 1.025, "Al22": 1.893, "Al16": 1.897, "Ga17": 1.959}, "bond_angles_degrees": [99.7, 101.9, 110.1, 111.4, 115.2, 117.0]}]}, "near_atoms_in_HSE06_angstrom": {"start": {"H293": [-0.28, 1.83, 2.34], "N1": [1.1, 0.34, -0.03], "Al22": [0.75, -1.41, 0.22], "Al16": [0.05, 1.57, -0.68], "N15": [-0.98, -1.88, -0.43], "N9": [-1.78, 1.08, -0.97], "Al30": [-2.26, -0.56, 0.02], "N37": [0.79, -1.54, 2.11], "Ga17": [2.89, 0.81, 0.23], "Ga46": [1.36, 0.16, 2.74], "N45": [-2.27, -0.58, 1.95], "N6": [2.03, -2.65, -0.41], "Ga54": [-2.0, 1.15, 2.74], "N2": [0.16, 3.46, -0.47], "Si221": [-2.02, 1.41, -2.8], "N32": [3.01, 0.86, 2.16], "N274": [1.19, 2.3, -2.53], "Si192": [0.0, 3.56, -2.22], "Ga47": [0.27, 3.56, 2.78], "N40": [-3.18, 2.43, 1.96], "Si188": [3.16, 2.53, -2.12], "Si187": [0.78, 1.71, -4.15], "N249": [3.73, 1.05, -2.69], "N61": [1.16, 0.36, 4.63], "N69": [-1.91, 1.14, 4.64], "N43": [-1.06, 4.76, 2.04], "Ga76": [-0.15, 1.65, 5.32], "N62": [0.23, 3.46, 4.68]}, "top, those over 0.1 Å from the start": {"H293": [0.0, 0.0, 0.0], "N1": [0.94, 0.35, -0.24], "Al22": [0.79, -1.56, 0.19], "Al16": [-0.24, 1.79, -0.05], "N9": [-1.85, 1.14, -0.79], "Al30": [-2.36, -0.58, 0.05], "Ga46": [1.2, 0.26, 2.76], "Ga54": [-1.89, 1.19, 2.66], "N32": [2.91, 0.86, 2.12], "N274": [1.36, 2.41, -2.63], "Ga47": [0.22, 3.46, 2.72]}, "end, those over 0.1 Å from the start": {"H293": [1.1, 0.47, -1.35], "N1": [1.06, 0.36, -0.33], "Al16": [-0.26, 1.66, 0.08], "N9": [-1.86, 1.11, -0.79], "Al30": [-2.37, -0.59, 0.04], "N37": [0.74, -1.45, 2.04], "Ga46": [1.18, 0.3, 2.76], "Ga54": [-1.92, 1.17, 2.66], "N32": [2.9, 0.87, 2.12], "N274": [1.36, 2.37, -2.62], "Si192": [0.07, 3.47, -2.16]}}, "other_routes_in_r²SCAN": ["Its top lies 0.45 eV under the given one's, and in it Si188–N274 also breaks."], "run_times": ["r²SCAN relaxation in our DFT code (292 atoms): 58 s on 16 vCPUs (AMD EPYC).", "r²SCAN single point with a search for lower states in our DFT code, 4 runs (292 atoms): 119 to 609 s each on 16 vCPUs (AMD EPYC, Intel Xeon).", "sketches of the reaction's routes from a model of springs: 3 s on 2 vCPUs (AMD EPYC).", "searches for saddles and their ends with a learned potential, and not DFT (292 atoms): 54 s on one shared H100.", "r²SCAN single point in our DFT code, 4 runs (292 atoms): 49 to 93 s each on 16 vCPUs (AMD EPYC, Intel Xeon, Intel Xeon 6975P-C).", "r²SCAN relaxation of a reaction's end in our DFT code, 6 runs (292 atoms): 126 to 305 s each on 16 vCPUs (AMD EPYC, Intel Xeon, Intel Xeon 6975P-C).", "r²SCAN elastic band in our DFT code, 2 runs (292 atoms): 792 to 812 s each on 16 vCPUs (AMD EPYC).", "HSE06 relaxation in our DFT code (292 atoms): 342 s on 16 vCPUs (AMD EPYC).", "HSE06 single point with a search for lower states in our DFT code (292 atoms): 37 s on one H200.", "HSE06 relaxation of a reaction's end in our DFT code, 2 runs (292 atoms): 307 to 397 s each on 16 vCPUs (AMD EPYC).", "HSE06 elastic band in our DFT code (292 atoms): 4,611 s on 32 vCPUs (Intel Xeon).", "HSE06 single point with a search for lower states in our DFT code, 3 runs (292 atoms): 36 s each on one H100.", "HISS single point with a search for lower states in our DFT code, 3 runs (292 atoms): 50 s each on one H100.", "HISS single point with a search for lower states in our DFT code (292 atoms): 59 s on one H200.", "r²SCAN displacements of hydrogen in our DFT code, 3 runs (292 atoms): 179 to 572 s each on 16 vCPUs (AMD EPYC, Intel Xeon)."]}